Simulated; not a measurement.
{"formula": "TlAlBr4", "space_group": "P2/c", "property": "orbital make-up of the electronic states", "method": {"name": "r²SCAN+rVV10, with Löwdin's projections of the states", "program": "our DFT code", "known_error": "In our tests on 61 crystals, our DFT code and VASP agreed within 0.05 eV on a centre and 1 point on a share nine times in ten, but another choice of orbitals often changes a share by 10 to 60% of itself, and typically moves a centre by 0.1 eV, or by 0.3 for an early metal's d and 0.7 for a metal's p."}, "notes": ["Our DFT code projects the states on free atoms' orbitals, made orthogonal by Löwdin's method, and our own script averages over energy, so counts and shares are approximate.", "A shell's centre is the mean energy of the middle 80% of its filled states, over all its element's atoms, and its marks are the means around their 10% and 90% points. Its count includes its share of the bonds, so a formally empty shell has one too.", "Energies are from the valence-band top, and states are counted down to −17 eV. A shell may have gaps between its marks, so its centre is a mean and needn't be a level. Weight in a distant band can pull a mark far out, and the centre too.", "The shares of the highest filled and the lowest empty state are means over any states that are degenerate with them. Those within 0.3 eV can differ, since a flatter band nearby can outweigh that state.", "The rest of the states lies in shells that aren't named, such as most elements' outer s, or in no orbital, as between the atoms.", "These states are calculated without spin–orbit coupling, which would split Br 4p and Tl 6p.", "The remaining notes are on the crystal's structure and ground state.", "Without spin–orbit coupling, the gap in r²SCAN+rVV10 of a halide of Tl or Pb is typically about 10% too narrow.", "With spin–orbit coupling a gap in r²SCAN+rVV10 is usually too narrow, so it needn't be nearer the real one than the gap without."], "structure": {"cell": {"a": 8.583, "b": 7.377, "c": 13.104, "beta": 106.31}, "sites": [["Tl", "2e", 0, 0.1061, 0.25], ["Tl", "2f", 0.5, 0.6372, 0.25], ["Al", "4g", 0.2885, 0.2162, 0.0468], ["Br", "4g", 0.1545, 0.4264, 0.123], ["Br", "4g", 0.2019, 0.2554, 0.864], ["Br", "4g", 0.2168, 0.0704, 0.5892], ["Br", "4g", 0.436, 0.2654, 0.3933]], "relaxed_in": "r²SCAN+rVV10", "starting_structure": "a calculated one from the Materials Project"}, "values": {"filled_shells": {"Tl 6s": {"electrons_per_atom": 2.0, "centre_eV": -2.98, "lower_mark_eV": -4.3, "upper_mark_eV": -0.2}, "Tl 6p": {"electrons_per_atom": 0.7, "centre_eV": null, "lower_mark_eV": null, "upper_mark_eV": -0.9}, "Al 3p": {"electrons_per_atom": 1.6, "centre_eV": null, "lower_mark_eV": null, "upper_mark_eV": -2.1}, "Br 4p": {"electrons_per_atom": 5.4, "centre_eV": -1.49, "lower_mark_eV": -3.6, "upper_mark_eV": -0.4}}, "shares_within_0.3_eV_of_the_valence_band_top_percent": {"Br 4p": 81, "Tl 6s": 17, "the rest": 1}, "shares_within_0.3_eV_of_the_conduction_band_bottom_percent": {"Tl 6p": 76, "Br 4p": 7, "Al 3p": 2, "the rest": 15}, "shares_of_the_highest_filled_state_percent": {"Br 4p": 73, "Tl 6s": 26, "the rest": 1}, "shares_of_the_lowest_empty_state_percent": {"Tl 6p": 83, "Br 4p": 4, "Al 3p": 1, "the rest": 13}}, "ground_state": {"method": "r²SCAN+rVV10", "program": "our DFT code", "energy_above_hull_meV_per_atom": 0, "magnetic_order": "none"}, "notes_on_the_results": {"notes": ["Part of Tl 6p lies far down, among the s bands, which pull its lower mark down to −14.0 eV, and can pull its centre too, which comes out at −3.68 eV, so neither is given as a value.", "Part of Al 3p lies far down, among the s bands, which pull its lower mark down to −13.8 eV, and can pull its centre too, which comes out at −6.42 eV, so neither is given as a value."]}, "run_times": {"this_property": ["Our DFT code, r²SCAN+rVV10 single point with density of states (24 atoms, 36 k-points, 280-point k-mesh for the density of states): 83 s on 16 vCPUs (AMD EPYC)."]}}